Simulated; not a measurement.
{"formula": "HoPO4", "space_group": "I4_1/amd", "property": "the optical frequencies, with the atoms that move in each", "method": {"name": "lattice dynamics at Γ, starting from the crystal as relaxed in HSE06", "program": "our DFT code", "run_in": "HSE06", "as_run": ["Our DFT code calculated the vibrations at Γ by perturbation theory in HSE06, for the relaxed crystal."], "in_general": "The harmonic frequencies at the zone centre of the primitive cell are calculated in the ground state's own method and magnetic order, for a metal or an insulator. They leave out the longitudinal shift, anharmonicity and the rest of the zone, so they can't show that a crystal is stable. Against 15 or more crystals' measurements, r²SCAN's and HSE06's highest frequency was typically 2 or 3% off, more if soft. Our DFT code gives the force constants, or VASP the forces on displaced atoms, from which our own scripts take them. The scripts impose the crystal's symmetry and the acoustic sum rule, and find the modes.", "caveats": ["Our PAW files hold the 4f electrons of Ho in the core, as those of a trivalent ion, so its 4f moments and levels are left out unless a method treats that shell by name."]}, "notes": ["Our DFT code calculated the vibrations at Γ by perturbation theory in HSE06, for the relaxed crystal."], "values": {"lowest_optical_vibration_at_Γ_in_cm⁻¹": 127, "highest_vibration_at_Γ_without_the_longitudinal_shift_in_cm⁻¹": 1077}, "structure": {"origin_choice": 2, "cell": {"a": 6.882, "c": 5.983}, "sites": [["Ho", "4a", 0, 0.75, 0.125], ["P", "4b", 0, 0.25, 0.375], ["O", "16h", 0, 0.0755, 0.2145]], "relaxed_in": "HSE06", "starting_structure": "a measured one from the Crystallography Open Database"}, "notes_on_the_results": {"notes": ["Optical vibrations at Γ in cm⁻¹, each with the element that has the largest share of its kinetic energy: 127 (100% O), 133 (×2, 80% Ho), 141 (94% Ho), 188 (×2, 75% O), 195 (×2, 47% O), 235 (100% O), 266 (54% O), 289 (×2, 75% O), 304 (66% O), 332 (100% O), 335 (×2, 97% O), 421 (100% O), 488 (100% O), 520 (×2, 72% O), 560 (100% O), 581 (×2, 79% O), 632 (67% O), 657 (71% O), 997 (100% O), 1006 (×2, 59% O), 1012 (100% O), 1037 (×2, 59% O), 1076 (55% O), 1077 (60% O). In a polar crystal these are the transverse frequencies.", "Each element's frequency in cm⁻¹, if one of its atoms moved in every primitive cell, all in step, with the other atoms held, as a root mean square over sites and directions: Ho 152, P 747 and O 603. The root mean square of all the frequencies at Γ, with the three acoustic ones as zero, is 583 cm⁻¹."]}, "run_times": {"this_calculation": ["Our DFT code, HSE06 DFPT Γ-point phonons with their ground state (12 atoms, 4×4×4 k-mesh): 4.1 min on 16 vCPUs (AMD EPYC)."]}}